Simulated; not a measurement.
{"material": "amorphous SiO₂/largely crystalline HfO₂ with an oxide layer of 50% Pr and 50% Zr", "family": "dipole layers between amorphous silica and largely crystalline hafnia", "design": {"dopant": "Zr", "codopant": "Pr", "share": 50}, "added_cations_1e14_per_cm2": {"Pr": 3.63, "Zr": 3.63}, "method": "Learned potentials made this structure. NEP89 quenched the two films, and PET-MAD relaxed them, and then, with every mass set to 25 u, melted the middle of the stack at 5000 K, held it at 3200 K for 4.5 ps, cooled it to 1400 K in 9 ps and then to 100 K, and relaxed it. r²SCAN in our DFT code at 500 eV (PAW, Γ point, dipole correction) then relaxed it for up to 12 steps, towards 0.12 eV/Å. Atoms tagged 0 stayed where the potentials put them, and those tagged 2 moved as one body. The undoped stacks' and crystalline oxides' values were calculated beforehand in our DFT code, with the same PAW files. A threshold shift is the vacuum step of a blank, which is the same stack with a layer of HfO₂, less this stack's. The learned potential is poor for open 4f shells, so it melted La in place of Pr, and only the DFT relaxation tells the two apart. There Pr is trivalent, with its 4f electrons held in the core, so their levels are left out of the gap.", "check_against_measurements": "This method missed its check: for six elements, differences between mean shifts were 0.32 V off, where 0.25 was allowed and predicting no change gives 0.44. That supports a large change's direction, and not its size. The other quantities are unchecked. No measured shift was compared for Pr. No measured shift was compared for Zr.", "limits": "There is no silicon channel, gate metal or fixed charge, and the layer was put at the interface by hand. The potentials have no explicit long-range electrostatics. PET-MAD's energies favour large dipoles more than r²SCAN's do, so it probably exaggerates differences between layers. The slab's free faces can set its gap. The melt's height is fixed by an assumed volume for each oxide, which the added thickness mostly repeats.", "note": "This is one small glass. Its step scatters from glass to glass by 0.6 to 1.2 V, depending on the layer, so only the mean of many is a prediction. A state's shares are as our DFT code divides it among the atoms, and another division would give other shares.", "caution": "Some of these results are doubtful; see the notes after them.", "zero_of_the_shifts": "The blank only adds HfO₂ to HfO₂, which should shift nothing, yet its vacuum step lies 0.26 ± 0.05 V from that of the stack with no layer, for an unknown cause. So the zero of these shifts is unsure by about that much, and those from the blank were mostly more negative than the measured ones.", "threshold_shift_of_all_cells_V": {"mean": -0.477, "standard_error": 0.066, "cells": 127, "mean_from_the_stack_with_no_layer": -0.214}, "r2SCAN": {"vacuum_step_hafnia_less_silica_eV": -1.167, "slab_gap_eV": 4.174, "highest_filled_state_shares": {"Si": 0.0, "O": 0.94, "Hf": 0.03, "Pr": 0.02, "Zr": 0.01}, "lowest_empty_state_shares": {"Si": 0.01, "O": 0.33, "Hf": 0.13, "Pr": 0.01, "Zr": 0.53}, "threshold_shift_V": -0.925, "largest_force_left_eV_per_angstrom": 0.107, "dopants": {"Pr": {"effective_coordination_number": 5.91, "oxygen_bond_angstrom": 2.442, "share_of_its_oxygens_on_Si": 0.7, "share_of_its_oxygens_on_Hf": 0.5}, "Zr": {"effective_coordination_number": 5.62, "oxygen_bond_angstrom": 2.101, "share_of_its_oxygens_on_Si": 0.28, "share_of_its_oxygens_on_Hf": 0.78}}, "Si_O_Si_bridges": 40, "oxygens_on_one_Si": 17, "O_O_bonds": 0}, "structure_from_the_learned_potentials": {"cell_angstrom": [10.5, 10.5, 29.0], "elements": "Si O Si Si Si O O O O Si O O Si O O O O O Si O O Si O O Si Si O Si O Si O O O O Si O O Si O Si O O O Si Si O Si Si Si O Si O O O Si O O O O O O O O Si O O O O O Si O O O Hf Hf Hf Hf Hf Hf O Hf O Hf O O O O O Hf Hf O O O O Hf O O O Hf O O O O O Hf O O O O Hf Hf Hf Hf O O O O O O O O Hf O Hf O O O Hf O O O O Hf O O O O Hf O Hf O O Hf O O Pr O Zr O O O Pr O Zr O O O O Zr O Pr O O Pr O Zr", "tags": "1111011000111011111000110010011000100100011110010011110001100100001101111212212111112121222112222111121212112122121122111121122111221122222212221111111111111111111111", "positions_angstrom": [[8.149, 9.407, 11.779], [7.085, 5.95, 18.071], [4.86, 8.748, 10.186], [2.478, 7.618, 9.37], [8.864, 7.868, 6.289], [10.344, 2.942, 12.17], [1.78, 7.16, 10.737], [5.533, 2.681, 6.627], [7.373, 4.471, 5.987], [2.384, 2.802, 8.842], [4.152, 8.965, 13.705], [9.536, 4.393, 10.183], [4.561, 7.542, 13.061], [10.433, 10.126, 8.517], [6.062, 1.972, 9.941], [8.713, 1.42, 9.648], [8.222, 8.505, 10.403], [3.398, 1.777, 9.703], [7.521, 7.623, 9.234], [9.747, 3.645, 5.338], [7.304, 3.575, 8.431], [9.928, 2.061, 5.718], [5.717, 6.783, 13.886], [9.663, 9.728, 12.241], [4.35, 5.27, 8.746], [6.373, 3.944, 7.137], [3.3, 8.972, 9.711], [0.784, 9.171, 7.505], [3.167, 4.187, 8.627], [3.951, 2.504, 14.937], [1.588, 4.726, 11.381], [6.188, 0.344, 5.608], [8.029, 0.079, 7.453], [1.421, 7.861, 8.191], [0.365, 3.737, 10.893], [2.064, 2.247, 7.379], [4.922, 0.519, 7.96], [7.49, 1.72, 10.708], [10.311, 8.581, 6.368], [8.949, 4.845, 6.119], [3.718, 6.763, 8.826], [0.738, 6.484, 13.117], [1.726, 9.392, 16.676], [8.478, 4.675, 8.985], [4.841, 1.054, 9.483], [1.906, 10.106, 6.822], [2.13, 1.106, 6.246], [8.741, 0.801, 15.174], [5.07, 1.144, 6.46], [5.334, 5.141, 7.478], [10.477, 9.482, 13.627], [4.989, 10.342, 10.583], [7.548, 3.043, 11.66], [7.678, 6.017, 9.487], [7.746, 10.481, 5.847], [3.649, 1.097, 5.662], [9.071, 6.394, 5.614], [5.012, 4.958, 10.205], [3.366, 6.349, 12.767], [9.815, 1.931, 7.347], [0.899, 1.515, 5.247], [9.776, 8.249, 14.458], [9.45, 4.824, 7.676], [9.256, 0.728, 8.286], [8.181, 7.773, 7.774], [7.981, 8.925, 5.408], [7.831, 10.041, 15.506], [7.413, 0.33, 11.526], [8.751, 1.072, 5.13], [1.867, 6.194, 12.042], [5.992, 8.216, 9.161], [1.065, 2.824, 9.745], [8.478, 6.694, 16.012], [7.02, 9.04, 23.44], [3.269, 5.025, 16.421], [8.77, 6.456, 22.342], [5.267, 1.204, 22.339], [0.173, 4.956, 19.776], [5.268, 6.454, 22.343], [5.315, 6.162, 20.051], [8.606, 1.995, 18.333], [10.122, 8.73, 18.457], [0.216, 10.277, 19.755], [7.392, 8.65, 12.965], [1.766, 10.335, 23.81], [1.849, 0.84, 20.291], [0.023, 5.047, 21.862], [8.768, 6.235, 20.13], [0.019, 9.043, 23.441], [1.768, 6.454, 22.346], [0.015, 10.297, 21.857], [1.801, 8.906, 19.661], [7.346, 8.502, 18.767], [3.516, 10.292, 21.855], [0.019, 3.79, 23.443], [7.019, 2.317, 22.051], [1.766, 2.641, 23.867], [2.994, 6.102, 18.199], [6.954, 4.753, 19.701], [1.655, 3.716, 19.578], [1.727, 6.171, 20.318], [8.77, 7.892, 23.868], [0.003, 1.234, 18.412], [5.268, 10.333, 23.812], [6.803, 10.152, 19.805], [0.019, 7.573, 22.051], [3.618, 0.76, 18.071], [8.705, 0.677, 20.116], [8.766, 10.333, 23.816], [3.49, 10.073, 19.702], [8.77, 1.205, 22.341], [3.519, 9.04, 23.44], [10.49, 6.324, 14.943], [1.768, 7.894, 23.87], [3.722, 8.524, 18.005], [4.985, 7.857, 11.505], [7.02, 10.29, 21.856], [3.518, 7.566, 22.054], [5.192, 8.92, 19.931], [5.2, 0.969, 20.164], [5.345, 3.588, 19.784], [3.357, 4.78, 19.687], [0.018, 2.325, 22.048], [5.114, 2.188, 18.187], [4.94, 1.784, 16.084], [7.019, 7.567, 22.052], [8.765, 5.083, 23.813], [1.689, 7.816, 17.937], [7.215, 4.502, 14.121], [0.102, 6.138, 18.089], [5.268, 2.641, 23.865], [3.514, 5.04, 21.86], [8.778, 3.412, 13.379], [8.825, 3.674, 19.433], [7.016, 5.041, 21.857], [3.517, 2.318, 22.052], [5.266, 5.082, 23.815], [3.517, 3.789, 23.443], [8.77, 2.641, 23.869], [1.766, 1.206, 22.338], [6.866, 3.441, 17.503], [5.269, 7.892, 23.866], [7.018, 3.789, 23.441], [1.768, 5.084, 23.822], [8.132, 1.724, 14.032], [4.168, 9.801, 16.041], [1.51, 9.506, 13.233], [8.828, 7.177, 18.233], [9.158, 1.791, 16.393], [4.274, 2.492, 13.279], [3.751, 3.702, 17.893], [3.128, 0.332, 12.559], [6.02, 8.365, 16.397], [6.54, 4.872, 16.049], [4.771, 4.128, 15.152], [6.879, 0.931, 18.226], [2.545, 3.246, 15.558], [9.905, 4.492, 14.648], [7.407, 8.162, 14.92], [1.721, 6.364, 15.934], [1.283, 1.242, 16.447], [5.021, 6.041, 16.68], [10.242, 0.298, 14.648], [5.414, 4.399, 12.397], [3.003, 0.963, 14.745], [5.471, 7.476, 18.336]]}, "structure_after_r2SCAN": {"cell_angstrom": [10.5, 10.5, 29.0], "elements": "Si O Si Si Si O O O O Si O O Si O O O O O Si O O Si O O Si Si O Si O Si O O O O Si O O Si O Si O O O Si Si O Si Si Si O Si O O O Si O O O O O O O O Si O O O O O Si O O O Hf Hf Hf Hf Hf Hf O Hf O Hf O O O O O Hf Hf O O O O Hf O O O Hf O O O O O Hf O O O O Hf Hf Hf Hf O O O O O O O O Hf O Hf O O O Hf O O O O Hf O O O O Hf O Hf O O Hf O O Pr O Zr O O O Pr O Zr O O O O Zr O Pr O O Pr O Zr", "tags": "1111011000111011111000110010011000100100011110010011110001100100001101111212212111112121222112222111121212112122121122111121122111221122222212221111111111111111111111", "positions_angstrom": [[8.034, 9.343, 11.729], [6.832, 5.494, 17.716], [4.818, 8.668, 10.076], [2.43, 7.543, 9.377], [8.864, 7.868, 6.289], [10.279, 2.715, 12.049], [1.684, 6.971, 10.659], [5.533, 2.681, 6.627], [7.373, 4.471, 5.987], [2.384, 2.802, 8.842], [4.1, 8.694, 13.486], [9.507, 4.354, 10.185], [4.546, 7.288, 12.838], [10.433, 10.126, 8.517], [6.01, 1.956, 9.906], [8.711, 1.43, 9.627], [8.13, 8.42, 10.384], [3.365, 1.748, 9.706], [7.46, 7.582, 9.188], [9.747, 3.645, 5.338], [7.304, 3.575, 8.431], [9.928, 2.061, 5.718], [5.711, 6.474, 13.588], [9.548, 9.616, 12.193], [4.35, 5.27, 8.746], [6.373, 3.944, 7.137], [3.198, 8.913, 9.797], [0.784, 9.171, 7.505], [3.167, 4.187, 8.627], [3.766, 2.156, 14.619], [1.574, 4.514, 11.326], [6.188, 0.344, 5.608], [8.029, 0.079, 7.453], [1.421, 7.861, 8.191], [0.309, 3.595, 10.834], [2.064, 2.247, 7.379], [4.922, 0.519, 7.96], [7.446, 1.658, 10.63], [10.311, 8.581, 6.368], [8.949, 4.845, 6.119], [3.718, 6.763, 8.826], [0.628, 6.225, 12.992], [1.559, 9.058, 16.368], [8.471, 4.662, 8.978], [4.802, 1.02, 9.479], [1.906, 10.106, 6.822], [2.13, 1.106, 6.246], [8.711, 0.504, 15.005], [5.07, 1.144, 6.46], [5.334, 5.141, 7.478], [10.406, 9.202, 13.512], [4.947, 10.258, 10.511], [7.508, 2.959, 11.596], [7.644, 5.988, 9.45], [7.746, 10.481, 5.847], [3.649, 1.097, 5.662], [9.071, 6.394, 5.614], [5.022, 4.928, 10.171], [3.311, 6.143, 12.622], [9.815, 1.931, 7.347], [0.899, 1.515, 5.247], [9.619, 7.968, 14.264], [9.45, 4.824, 7.676], [9.256, 0.728, 8.286], [8.181, 7.773, 7.774], [7.981, 8.925, 5.408], [7.852, 9.759, 15.493], [7.329, 0.25, 11.377], [8.751, 1.072, 5.13], [1.798, 5.995, 11.954], [5.947, 8.209, 9.018], [1.004, 2.745, 9.645], [8.288, 6.362, 15.752], [6.751, 8.434, 23.05], [3.097, 4.697, 16.078], [8.501, 5.85, 21.951], [4.999, 0.598, 21.948], [-0.084, 4.384, 19.345], [4.999, 5.848, 21.952], [5.074, 5.628, 19.671], [8.38, 1.49, 18.015], [9.968, 8.16, 18.048], [-0.035, 9.685, 19.381], [7.193, 8.648, 12.895], [1.498, 9.729, 23.42], [1.567, 0.301, 19.884], [-0.246, 4.442, 21.472], [8.523, 5.67, 19.754], [-0.25, 8.437, 23.051], [1.499, 5.848, 21.956], [-0.254, 9.691, 21.467], [1.593, 8.357, 19.335], [7.16, 7.998, 18.479], [3.248, 9.686, 21.464], [-0.25, 3.185, 23.053], [6.751, 1.712, 21.661], [1.497, 2.035, 23.476], [2.854, 5.722, 17.888], [6.683, 4.217, 19.312], [1.405, 3.19, 18.938], [1.465, 5.549, 19.937], [8.501, 7.286, 23.478], [-0.315, 0.587, 18.017], [4.999, 9.727, 23.421], [6.564, 9.648, 19.421], [-0.249, 6.967, 21.661], [3.313, 0.394, 17.71], [8.451, 0.123, 19.766], [8.498, 9.728, 23.425], [3.238, 9.578, 19.313], [8.501, 0.599, 21.95], [3.25, 8.435, 23.049], [10.318, 6.038, 14.779], [1.5, 7.288, 23.479], [3.511, 8.136, 17.637], [4.97, 7.685, 11.314], [6.752, 9.685, 21.465], [3.249, 6.961, 21.663], [4.949, 8.412, 19.572], [4.924, 0.433, 19.782], [5.07, 3.053, 19.504], [3.104, 4.291, 19.297], [-0.251, 1.719, 21.658], [4.894, 1.738, 17.875], [4.762, 1.42, 15.764], [6.751, 6.961, 21.662], [8.497, 4.477, 23.422], [1.506, 7.421, 17.509], [7.137, 4.131, 14.008], [-0.171, 5.55, 17.66], [5.0, 2.035, 23.475], [3.246, 4.434, 21.469], [8.728, 3.074, 13.3], [8.603, 3.124, 19.129], [6.747, 4.435, 21.467], [3.249, 1.712, 21.661], [4.998, 4.476, 23.425], [3.248, 3.183, 23.052], [8.501, 2.036, 23.478], [1.497, 0.6, 21.947], [6.619, 3.03, 17.314], [5.0, 7.286, 23.476], [6.75, 3.183, 23.05], [1.5, 4.478, 23.432], [8.107, 1.298, 13.764], [3.942, 9.461, 15.732], [1.407, 9.106, 13.043], [8.613, 6.662, 17.902], [9.013, 1.673, 16.102], [4.115, 2.144, 12.975], [3.648, 3.351, 17.503], [2.99, 0.015, 12.311], [5.847, 8.088, 16.144], [6.34, 4.48, 15.82], [4.605, 3.776, 14.818], [6.626, 0.476, 17.874], [2.371, 2.943, 15.227], [9.841, 4.196, 14.511], [7.299, 7.951, 14.767], [1.595, 6.125, 15.682], [1.234, 1.001, 16.321], [4.82, 5.738, 16.266], [10.236, -0.002, 14.578], [5.353, 4.125, 12.314], [2.808, 0.661, 14.476], [5.228, 7.026, 17.998]]}, "notes_on_the_results": {"known_limit": "Where our DFT code holds a lanthanide's 4f shell in the core, it uses pslibrary's PAW files with an added f projector. That projector was set by agreement with VASP, so a repeat in VASP isn't wholly independent. "}, "run_times": ["melt and quench of 2 cells with the learned potential PET-MAD, 64 runs (166 atoms): 2,256 to 5,454 s each on 4 vCPUs (AMD EPYC, Intel Xeon).", "r²SCAN relaxation in our DFT code, 128 runs (166 atoms): 138 to 1,035 s each on 16 vCPUs (AMD EPYC, Intel Xeon).", "HSE06 single point in our DFT code, 4 runs (166 atoms): 427 to 1,024 s each on 16 vCPUs (AMD EPYC, Intel Xeon)."]}